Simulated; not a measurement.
{"formula": "HfZrIrPd", "space_group": "F-43m", "property": "plasma frequency and Fermi velocity", "method": {"name": "r²SCAN", "program": "The DFT code and BoltzTraP2 26.3.1", "known_error": "In our tests on 28 metals, its plasma frequencies missed the measured ones by 13% in the median and were mostly too high, most of all in the magnets Fe and FeSn, at 1.7 and 2.6 times the measured."}, "notes": ["BoltzTraP2 interpolated the bands from 104 irreducible k-points. The sums over the Fermi surface are at 300 K, without spin–orbit coupling. The plasma frequency is Drude's, unscreened. All electrons are taken to have one mean free path λ, which isn't calculated. Correlations that make electrons heavier are left out."], "values": {"plasma_frequency_eV": 5.32, "rms_fermi_velocity_1e5_m_per_s": 5.04, "resistivity_times_mean_free_path_1e-16_ohm_m2": 8.98}, "structure": {"cell": {"a": 6.595}, "sites": [["Hf", "4a", 0, 0, 0], ["Zr", "4b", 0.5, 0.5, 0.5], ["Ir", "4c", 0.25, 0.25, 0.25], ["Pd", "4d", 0.75, 0.75, 0.75]], "relaxed_in": "r²SCAN", "starting_structure": "a calculated one from the Alexandria database"}, "ground_state": {"method": "r²SCAN", "program": "dft", "energy_above_hull_meV_per_atom": 71, "magnetic_order": "none"}, "notes_on_the_results": {"notes": ["On their own k-mesh, these sums have 0.76 states per eV and atom at the Fermi level."]}, "run_times": {"this_property": ["r²SCAN single point with band energies, 3 runs (4 atoms, 9×9×9 k-mesh): from 7 s (bands at 45 k-points) to 18 s (bands at 320 k-points) on 4 vCPUs (AMD EPYC), summing to 37 s.", "BoltzTraP2, band interpolation and Boltzmann transport, 2 runs (4 atoms, 4 bands): 6 s (45 irreducible k-points) and 6 s (104 irreducible k-points) on 4 vCPUs (AMD EPYC).", "Together these used 3.3 vCPU-minutes."]}}